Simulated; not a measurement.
{"formula": "Tl3Er2ScTe6", "space_group": "C2/m", "property": "relaxed structure and formation energy", "method": {"name": "r²SCAN+rVV10", "program": "our DFT code"}, "notes": ["A learned potential took the relaxation's first steps, and DFT finished it. No distortion of lower symmetry was looked for, except any that an order of spins or orbitals brings, so the crystal may be unstable against one.", "The values with spin–orbit coupling rest on a further run, with no atom moved. All the others leave it out. In our tests on six compounds, our DFT code and VASP differed by 0.01 eV per atom on average in the coupling's effect on the formation energy.", "The hull is built from a list of measured and predicted phases of these elements, in the same method. Most of those were relaxed by a learned potential and then loosely by DFT, which in a few left the potential's cell as it was.", "A label such as Tl1 counts that element's sites, in the structure's order.", "Our list of phases has no other structure of this formula, so none was compared.", "Er is calculated as trivalent, with its 4f electrons held in the core, so their moment and levels are left out. Its PAW file is pslibrary's, regenerated with an added f projector that was set by agreement with VASP.", "Holding 4f in the core leaves false steps in formation energy from one lanthanide to the next. The energy above the hull mostly cancels these steps. A frozen 4f shell overstates the lanthanides' contraction. In our r²SCAN tests against measured cells, insulators' volumes were typically 2% too large with Pr or Nd and 1 to 2% too small with Dy to Tm, against 0.5% too large with Y, La or Lu.", "Without spin–orbit coupling, a narrow gap in r²SCAN+rVV10 of a compound of Sb, Te, Hg or Tl can be too wide as well as too narrow.", "With spin–orbit coupling a gap in r²SCAN+rVV10 is usually too narrow, so it needn't be nearer the real one than the gap without.", "Its values with spin–orbit coupling are our DFT code's without it, plus the changes that VASP finds in r²SCAN, since our DFT code can't add it with our PAW files that hold 4f electrons in the core."], "caution": "Some of these results are doubtful; see the notes after them.", "structure": {"cell": {"a": 7.49, "b": 12.966, "c": 8.452, "beta": 107.17}, "sites": [["Tl", "2a", 0, 0, 0], ["Tl", "4g", 0, 0.3296, 0], ["Er", "4h", 0, 0.1661, 0.5], ["Sc", "2d", 0, 0.5, 0.5], ["Te", "4i", 0.2464, 0, 0.7124], ["Te", "8j", 0.2318, 0.3378, 0.7091]], "relaxed_in": "r²SCAN+rVV10", "before_relaxation": {"source": "a calculated one from the Alexandria database", "space_group": "C2/m", "cell": {"a": 7.571, "b": 13.107, "c": 8.552, "beta": 107.16}, "sites": [["Tl", "2a", 0, 0, 0], ["Tl", "4g", 0, 0.3296, 0], ["Er", "4h", 0, 0.1661, 0.5], ["Sc", "2d", 0, 0.5, 0.5], ["Te", "4i", 0.2464, 0, 0.7104], ["Te", "8j", 0.2309, 0.3381, 0.7074]]}}, "values": {"formation_energy_eV_per_atom": -1.169, "energy_above_hull_meV_per_atom": 3, "band_gap_eV": 0.52, "gap_is_direct": false, "least_direct_gap_eV": 0.95, "density_g_per_cm3": 7.45, "volume_Å3_per_atom": 32.68, "magnetic_order_without_4f_moments": "none", "formation_energy_with_spin_orbit_eV_per_atom": -1.131, "band_gap_with_spin_orbit_eV": 0.41, "least_direct_gap_with_spin_orbit_eV": 0.79, "dimensions_of_bonding": 3, "is_polar": false, "nearest_neighbours_Å": {"Sc–Te": 2.96, "Er–Te": 3.04, "Tl–Te": 3.4}, "neighbours": {"Tl1": "6 Te (4 at 3.40 and 2 at 3.46 Å) [TlTe₆ octahedron, angles 76 to 104°]", "Tl2": "6 Te (2 at 3.40, 2 at 3.42 and 2 at 3.45 Å) [TlTe₆ octahedron, angles 76 to 103°]", "Er": "6 Te (2 at 3.04 and 4 at 3.05 Å) [ErTe₆ octahedron]", "Sc": "6 Te (4 at 2.96 and 2 at 2.97 Å) [ScTe₆ octahedron]", "Te1": "1 Sc at 2.97 Å, 2 Er at 3.05 Å and 3 Tl (2 at 3.42 and 1 at 3.46 Å)", "Te2": "1 Sc at 2.96 Å, 2 Er at 3.04 and 3.05 Å and 3 Tl (2 at 3.40 and 1 at 3.45 Å)"}, "lowest_mixture_of_other_formulas": [{"formula": "TlErTe2", "space_group": "R-3m", "share_of_atoms": 0.667, "formation_energy_eV_per_atom": -1.218, "structure_is_from": "the Materials Project"}, {"formula": "TlScTe2", "space_group": "R-3m", "share_of_atoms": 0.333, "formation_energy_eV_per_atom": -1.079, "structure_is_from": "the Materials Project"}], "energy_above_that_mixture_meV_per_atom": 3}, "notes_on_the_results": {"notes": ["With a gap as narrow as this crystal's, r²SCAN+rVV10 can put the wrong valley lowest, as it does in Ge.", "Through its 6 Te, each Tl shares edges with 6 Tl, 4 Er and 2 Sc, and corners with 4 Er and 2 Sc. Through its 6 Te, Er shares edges with 6 Tl, 3 Er and 3 Sc, and corners with 6 Tl. Through its 6 Te, Sc shares edges with 6 Tl and 6 Er, and corners with 6 Tl.", "The formation energy is relative to hcp Tl, hcp Er (taken without spin, though weak 5d moments would lower that metal by about 20 meV per atom in r²SCAN with 4f frozen), hcp Sc (ferromagnetic in r²SCAN+rVV10, unlike the real metal; the moments lower that metal by about 40 meV per Sc atom) and trigonal Te.", "No moments survive from a start with parallel spins.", "The band gap is indirect, from the zone-boundary point k = (0, 0, 0.5) to a point near k = (0.54, 0.39, −0.36). The least direct gap lies at the zone-boundary point k = (0, 0, 0.5). Here k is in the reciprocal axes of the conventional cell.", "In VASP's r²SCAN, the gap with spin–orbit coupling is 0.43 eV, against 0.55 eV without it. Its band edges weren't searched for again with spin–orbit coupling, so its gap with that may be too wide."], "on_the_method": {"known_error": "On compounds with a large volume per atom in our tests, it missed measured formation enthalpies by 0.06 eV per atom and volumes by 1.7% on average. Its competing phases and elements may have used any of our builds. Put on one zero, their energies agreed within 0.13 meV per atom in nine of ten, but about one magnetic run in fifty ended in another state."}}, "run_times": {"relaxation_and_ground_state": ["The learned potential PET-OMat, first guess at the structure, which DFT may not use (12 atoms): 6 s on 4 vCPUs (Intel Xeon).", "Our DFT code, r²SCAN+rVV10 single point (12 atoms, 3×3×3 k-mesh, spin-polarised): 48 s on 4 vCPUs (Intel Xeon).", "Our DFT code, r²SCAN+rVV10 relaxation, 2 runs (12 atoms): 8 s (100 k-points, 2 steps) and 19 s (3×3×3 k-mesh, 6 steps) on 16 vCPUs.", "Our DFT code, r²SCAN+rVV10 single point with band energies, 3 runs (12 atoms, 63 k-points): from 6 s (bands at 17 k-points) to 16 s (bands at 119 k-points) on 16 vCPUs, summing to 35 s."]}}